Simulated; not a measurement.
{"formula": "CaAl2O4", "space_group": "P2_1/m", "property": "core-level shift in X-ray photoemission", "of": {"line": "O 1s", "reference": "IrO₂, in space group 136"}, "method": {"name": "r²SCAN without spin–orbit coupling, with a core electron taken out of one atom in a supercell of 112 atoms, and the valence electrons relaxed (ΔSCF). Our own script subtracts the reference crystal's result", "program": "VASP 6.6.1, with our DFT code and pydefect 0.10.1 for a charged supercell's images", "known_error": "In our tests on 16 lines of oxides with a gap, 11 shifts were 0.4 to 1.5 eV above the measured ones, by 1.1 on average, and the others, which were Ti's and those of the narrow-gap Bi₂O₂Se, were up to 0.8 below them."}, "notes": ["The hole leaves the supercell charged. The screening part includes a correction of +0.64 eV for its periodic images, with the electrons' permittivity of 3.1 that our DFT code gives in r²SCAN.", "Counted from the valence band's top, as the known error's measurements of such crystals are too, a shift tells as much of that top as of the atom's charge. Counted from the Fermi level, as most spectra are, the line would lie higher by up to that top's real distance from the conduction band. The top is r²SCAN's, whose error differs between kinds of state, so a small shift between two crystals with unlike tops may be the functional's.", "The sites of O are numbered as the structure lists them, and a value without a site is the mean over its atoms.", "A positive shift is a higher binding energy than the reference's. The initial-state part is from the level's depth in the ground state, and the screening part is positive where the hole is screened less well than in the reference. Satellites, vibrations and surfaces are left out.", "The level's depth is from the crystal's own cell, and the screening part from two runs of the supercell with the same settings, with the hole and without. There the hole's atom is a species of its own, and the others may have softer PAW files.", "The reference was calculated at its measured structure.", "The remaining notes are on the crystal's structure and ground state.", "The gap in r²SCAN is typically 20 to 30% too narrow, by our tests."], "structure": {"cell": {"a": 5.559, "b": 3.761, "c": 7.052, "beta": 101.4}, "sites": [["Ca", "2e", 0.2313, 0.25, 0.4282], ["Al", "2e", 0.3464, 0.25, 0.8712], ["Al", "2e", 0.8442, 0.25, 0.8877], ["O", "2e", 0.0424, 0.25, 0.6969], ["O", "2e", 0.1433, 0.25, 0.0746], ["O", "2e", 0.5568, 0.25, 0.6934], ["O", "2e", 0.6421, 0.25, 0.0715]], "relaxed_in": "r²SCAN", "starting_structure": "a calculated one from the Materials Project"}, "values": {"binding_energy_from_the_valence_band_top_eV": 528.59, "binding_energy_shift_eV": -1.41, "initial_state_part_eV": -3.98, "screening_part_eV": 2.57, "binding_energy_from_the_valence_band_top_by_site_eV": {"O1": 528.31, "O2": 529.05, "O3": 528.35, "O4": 528.65}, "binding_energy_shift_by_site_eV": {"O1": -1.69, "O2": -0.95, "O3": -1.65, "O4": -1.35}, "initial_state_part_by_site_eV": {"O1": -4.09, "O2": -3.66, "O3": -4.08, "O4": -4.08}, "screening_part_by_site_eV": {"O1": 2.4, "O2": 2.72, "O3": 2.42, "O4": 2.73}, "counted_from": "the valence band's top", "reference_counted_from": "the Fermi level"}, "ground_state": {"method": "r²SCAN", "program": "our DFT code", "energy_above_hull_meV_per_atom": 0, "magnetic_order": "none"}, "run_times": {"this_property": ["Our DFT code, r²SCAN DFPT permittivity and Born charges with their ground state (14 atoms, 60 k-points): 47 s on 16 vCPUs (AMD EPYC).", "pydefect, image-charge correction: 2 s on 4 vCPUs (AMD EPYC).", "Its runs, timed or not, include those on its reference."]}}